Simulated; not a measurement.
{"formula": "HfVCAs", "space_group": "P6_3mc", "property": "relaxed structure and formation energy", "method": {"name": "r²SCAN", "program": "dft", "known_error": "On compounds other than oxides and halides in our tests, it missed measured formation enthalpies by 0.06 eV per atom and volumes by 1.6% on average. Its competing phases and elements may have used any of our builds. Put on one zero, their energies agreed within 0.13 meV per atom in nine of ten, but about one magnetic run in fifty ended in another state."}, "notes": ["A learned potential took the relaxation's first steps, and DFT finished it. No distortion of lower symmetry was looked for, except any that an order of spins or orbitals brings, so the crystal may be unstable against one.", "The values with spin–orbit coupling rest on a further run, with no atom moved. All the others leave it out.", "The hull is built from a list of measured and predicted phases of these elements, in the same method. Most of those were relaxed by a learned potential and then loosely by DFT, which in a few left the potential's cell as it was.", "In our tests the cohesive energies of 22 transition metals missed by 0.4 eV per atom on average, and a compound carries its elements' errors in proportion.", "The states at the Fermi level are averaged over about 0.1 eV.", "Our list of phases has no other structure of this formula, so none was compared."], "structure": {"cell": {"a": 3.27, "c": 11.845}, "sites": [["Hf", "2b", "1/3", "2/3", 0], ["V", "2b", "1/3", "2/3", 0.3099], ["C", "2a", 0, 0, 0.3958], ["As", "2b", "1/3", "2/3", 0.6694]], "relaxed_in": "r²SCAN", "before_relaxation": {"source": "a calculated one from the Open Quantum Materials Database", "space_group": "P6_3mc", "cell": {"a": 3.267, "c": 11.954}, "sites": [["Hf", "2b", "1/3", "2/3", 0], ["V", "2b", "1/3", "2/3", 0.3114], ["C", "2a", 0, 0, 0.3957], ["As", "2b", "1/3", "2/3", 0.6704]]}}, "values": {"formation_energy_eV_per_atom": -0.825, "energy_above_hull_meV_per_atom": 59, "cohesive_energy_eV_per_atom": 6.2, "band_gap_eV": 0.0, "states_at_fermi_level_per_eV_per_atom": 0.18, "unenhanced_sommerfeld_coefficient_mJ_per_K2_per_mol_of_atoms": 0.42, "density_g_per_cm3": 9.58, "volume_Å3_per_atom": 13.71, "magnetic_order": "none", "formation_energy_with_spin_orbit_eV_per_atom": -0.826, "band_gap_with_spin_orbit_eV": 0.0, "states_at_fermi_level_with_spin_orbit_per_eV_per_atom": 0.18, "dimensions_of_bonding": 3, "is_polar": true, "nearest_neighbours_Å": {"V–C": 2.14, "Hf–C": 2.26, "V–As": 2.52}, "neighbours": {"Hf": "3 C at 2.26 Å, 3 As at 2.75 Å, 3 V at 2.94 Å and 6 Hf at 3.27 Å [HfC₃As₃ octahedron, angles 73 to 96°]", "V": "3 C at 2.14 Å, 3 As at 2.52 Å, 3 Hf at 2.94 Å and 6 V at 3.27 Å [VC₃As₃ octahedron, angles 81 to 99°]", "C": "3 V at 2.14 Å and 3 Hf at 2.26 Å", "As": "3 V at 2.52 Å and 3 Hf at 2.75 Å"}, "lowest_mixture_of_other_formulas": [{"formula": "V6C5", "space_group": "P3_112", "share_of_atoms": 0.458, "formation_energy_eV_per_atom": -0.662, "structure_is_from": "the Materials Project"}, {"formula": "HfAs", "space_group": "P6_3/mmc", "share_of_atoms": 0.292, "formation_energy_eV_per_atom": -1.151, "structure_is_from": "the Materials Project"}, {"formula": "HfAs2", "space_group": "Pnma", "share_of_atoms": 0.125, "formation_energy_eV_per_atom": -0.842, "structure_is_from": "the Materials Project"}, {"formula": "Hf3C2As", "space_group": "P6_3/mmc", "share_of_atoms": 0.125, "formation_energy_eV_per_atom": -1.114, "structure_is_from": "OQMD"}], "energy_above_that_mixture_meV_per_atom": 59}, "notes_on_the_results": {"notes": ["Through its 3 C and 3 As, Hf shares a face with 1 V, edges with 6 Hf and 3 V, and corners with 9 V. Through its 3 C and 3 As, V shares a face with 1 Hf, edges with 3 Hf and 6 V, and corners with 9 Hf.", "The formation energy is relative to hcp Hf, bcc V, graphite and black As (not its usual form).", "No lower state came from starting with parallel spins.", "Its electrons could fill whole bands, but these overlap the next by at least 0.74 eV."]}, "run_times": {"relaxation_and_ground_state": ["The learned potential PET-OMat, first guess at the structure, which DFT may not use (8 atoms): 10 s on 4 vCPUs (AMD EPYC).", "r²SCAN single point, 5 runs (8 atoms): from 12 s (98 k-points, spin-polarised) to 30 s (1,125 k-points) on 4 vCPUs, summing to 84 s.", "r²SCAN relaxation (8 atoms, 576 k-points, 6 steps): 44 s on 4 vCPUs (Intel Xeon).", "r²SCAN single point with band energies, 3 runs (8 atoms, 576 k-points): from 23 s (bands at 17 k-points) to 38 s (bands at 184 k-points) on 4 vCPUs (Intel Xeon), summing to 87 s.", "r²SCAN single point with band energies (8 atoms, 576 k-points, bands at 506 k-points): 20 s on 16 vCPUs (AMD EPYC).", "r²SCAN single point with density of states (8 atoms, 243 k-points, 1,944-point k-mesh for the density of states): 18 s on 4 vCPUs (AMD EPYC).", "r²SCAN+SOC single point with density of states (8 atoms, 243 k-points, 1,944-point k-mesh for the density of states): 18 s on 16 vCPUs (AMD EPYC).", "Together these used 26 vCPU-minutes."]}}